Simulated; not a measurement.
{"formula": "Ba3In4O9", "space_group": "R32", "property": "point defect", "of": {"defect": "O vacancy", "site_is_one_of": [["O", "9d", 0.4595, 0, 0], ["O", "18f", 0.0129, 0.5396, 0.4434]]}, "method": {"name": "HSE06 supercell at one k-point, with the atoms held where r²SCAN left them after a search in PBEsol, and corrected for its size", "program": "VASP 6.6.1, with our DFT code for the band gap and the permittivities, and pydefect 0.10.1 for the correction", "known_error": "Seven anion vacancies' levels were 0.5 eV from measured ones on average."}, "notes": ["The remaining notes are on the crystal's structure and ground state.", "The gap of an oxide of Zn, Cd, In or tetravalent Sn in r²SCAN is often half the real one."], "caution": "Some of these results are doubtful; see the notes after them.", "values": {"host_band_gap_eV": 3.08, "stable_charges": [2, 1, 0], "further_charges_may_be_stable": true, "transition_levels": [{"charges": "+2/+1", "above_valence_band_eV": 2.66, "below_conduction_band_eV": 0.42}, {"charges": "+1/0", "above_valence_band_eV": 2.68, "below_conduction_band_eV": 0.4}]}, "structure": {"cell": {"a": 5.91, "c": 24.476}, "sites": [["Ba", "3a", 0, 0, 0], ["Ba", "6c", 0, 0, 0.4196], ["In", "6c", 0, 0, 0.1593], ["In", "6c", 0, 0, 0.2822], ["O", "9d", 0.4595, 0, 0], ["O", "18f", 0.0129, 0.5396, 0.4434]], "relaxed_in": "r²SCAN", "starting_structure": "a calculated one, made by putting other elements into a structure from the Materials Project or the Crystallography Open Database and relaxing it with the learned potential PET-OMat"}, "ground_state": {"method": "r²SCAN", "program": "our DFT code", "energy_above_hull_meV_per_atom": 18, "magnetic_order": "none"}, "notes_on_the_results": {"notes": ["The perfect crystal gains by a distortion that a defect or a carrier set off in another calculation, so it is probably unstable at 0 K, and these numbers are for the undistorted form.", "Charges from +2 to 0 were calculated, in a supercell of 64 atoms whose images lie 10.6 Å apart. There, at one mean-value k-point, away from Γ, VASP relaxed eight defect structures with PBEsol, and then, with r²SCAN, the best at each charge that the defect held. A relaxation stops, often at its first step in the second functional, once it is predicted to gain under 4 meV more in the first or 8 meV in the second, and that gain is counted. One that runs out of steps may have up to 50 meV left. The size correction (after Kumagai and Oba) uses a static permittivity taken as 21 to 32 by axis. In our DFT code's perturbation theory with r²SCAN a polar vibration is imaginary, at 25i cm⁻¹, so the crystal has no static permittivity of its own, and that vibration is taken as real and very soft.", "VASP then ran HSE06 on three of the defect's structures and on the perfect cell, with the atoms held. Those are the states that were stable in r²SCAN or might become so, and the hybrid hasn't tested any other charge. The valence-band top is the perfect cell's highest level, moved by r²SCAN's step from its k-point to the true top, and the gap of 3.1 eV is HSE06's by our DFT code.", "As the Fermi level rises through the gap, the defect's charge goes from +2 to +1, then 0. (+2/+1) lies 2.66 eV above the valence-band top and 0.42 eV below the conduction-band bottom. (+1/0) lies 2.68 eV above the valence-band top and 0.40 eV below the conduction-band bottom. No negative state was found to be stable in the gap.", "Counting from the valence-band top, the study from r²SCAN's energies, in the same gap, has (+2/+1) at 2.65 eV; (+1/0) at 2.69 eV.", "At a charge of +2, its 2 nearest In (at first 2.13 Å away) move about 0.05 Å outwards. At a charge of +1, with one unpaired electron and 43% of the atoms' spin on two In and two O, its 2 nearest In (at first 2.13 Å away) move about 0.05 Å inwards. At a charge of 0, its 2 nearest In (at first 2.13 Å away) move about 0.3 Å inwards.", "It didn't settle on every site, so a lower one may have been missed. No run was made at a negative charge, since the search stops where PBEsol shows no level of the defect's own for more electrons, so such a state isn't ruled out.", "The charge +1 is stable by only 0.01 eV, which is within this method's error, so it may not be stable at all. HSE06 often makes so wide a gap too narrow, by a few tenths of an eV or, in the widest, by over 2 eV, so levels may lie further from one edge or both than is given, and one just inside the true gap may be missed."]}, "run_times": {"this_property": ["Our DFT code, r²SCAN single point (16 atoms, 49 k-points): 11 s on 4 vCPUs (Intel Xeon 6975P-C).", "Our DFT code, HSE06 single point with band energies (16 atoms, 49 k-points, bands at 2 k-points): 1.8 min on 16 vCPUs (AMD EPYC).", "Our DFT code, r²SCAN single point with band energies (16 atoms, 108 k-points, bands at 4 k-points): 19 s on 4 vCPUs (AMD EPYC).", "Our DFT code, r²SCAN DFPT Γ-point phonons, permittivity and Born charges with their ground state (16 atoms, 108 k-points, further k-points of its own for the field's response): 36 s on 16 vCPUs (AMD EPYC).", "pydefect, finite-size charge corrections, 9 runs: 2 to 3 s each on 4 vCPUs (AMD EPYC), summing to 22 s.", "Its runs, timed or not, include those on the perfect crystal, and the semilocal search for the defect's structures."]}}